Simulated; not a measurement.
{"material": "amorphous SiO₂/largely crystalline HfO₂ with an oxide layer of Ra", "family": "dipole layers between amorphous silica and largely crystalline hafnia", "design": {"dopant": "Ra", "codopant": null, "share": 50}, "added_cations_1e14_per_cm2": {"Ra": 7.26}, "method": "Learned potentials made this structure. NEP89 quenched the two films, and PET-MAD relaxed them, and then, with every mass set to 25 u, melted the middle of the stack at 5000 K, held it at 3200 K for 4.5 ps, cooled it to 1400 K in 9 ps and then to 100 K, and relaxed it. r²SCAN at 500 eV (PAW, Γ point, dipole correction) then relaxed it for up to 12 steps, towards 0.12 eV/Å. Atoms tagged 0 stayed where the potentials put them, and those tagged 2 moved as one body. The undoped stacks' and crystalline oxides' values were calculated beforehand in the DFT code, with the same PAW files. A threshold shift is the vacuum step of a blank, which is the same stack with a layer of HfO₂, less this stack's.", "check_against_measurements": "This method missed its check: for six elements, differences between mean shifts were 0.32 V off, where 0.25 was allowed and predicting no change gives 0.44. That supports a large change's direction, and not its size. The other quantities are unchecked. No measured shift was compared for Ra.", "limits": "There is no silicon channel, gate metal or fixed charge, and the layer was put at the interface by hand. The potentials have no explicit long-range electrostatics. PET-MAD's energies favour large dipoles more than r²SCAN's do, so it probably exaggerates differences between layers. The slab's free faces can set its gap. The melt's height is fixed by an assumed volume for each oxide, which the added thickness mostly repeats.", "note": "This is one small glass. Its step scatters from glass to glass by 0.6 to 1.2 V, depending on the layer, so only the mean of many is a prediction. A state's shares are as the DFT code divides it among the atoms, and another division would give other shares.", "zero_of_the_shifts": "The blank only adds HfO₂ to HfO₂, which should shift nothing, yet its vacuum step lies 0.26 ± 0.05 V from that of the stack with no layer, for an unknown cause. So the zero of these shifts is unsure by about that much, and those from the blank were mostly more negative than the measured ones.", "threshold_shift_of_all_cells_V": {"mean": -1.057, "standard_error": 0.083, "cells": 127, "mean_from_the_stack_with_no_layer": -0.793}, "r2SCAN": {"vacuum_step_hafnia_less_silica_eV": -0.51, "slab_gap_eV": 2.8, "highest_filled_state_shares": {"O": 0.95, "Si": 0.0, "Hf": 0.02, "Ra": 0.03}, "lowest_empty_state_shares": {"O": 0.5, "Si": 0.01, "Hf": 0.07, "Ra": 0.41}, "threshold_shift_V": -0.458, "largest_force_left_eV_per_angstrom": 0.104, "dopants": {"Ra": {"effective_coordination_number": 5.59, "oxygen_bond_angstrom": 2.793, "share_of_its_oxygens_on_Si": 0.3, "share_of_its_oxygens_on_Hf": 0.77}}, "Si_O_Si_bridges": 45, "oxygens_on_one_Si": 6, "O_O_bonds": 0}, "structure_from_the_learned_potentials": {"cell_angstrom": [10.5, 10.5, 30.0], "elements": "O O O Si O O Si O O Si Si Si O O Si Si O Si O Si O Si Si Si O O Si O Si O O O Si Si O O Si O O Si O O Si O O O O O O O O O O Si O Si Si O O Si O O O O O O O O Si O O O O Hf Hf O O O O O O O O Hf Hf O O Hf O O O Hf O O O O Hf Hf O O O O Hf O Hf O O O Hf O Hf Hf O O O O O Hf Hf Hf O O O Hf Hf O O Hf O Hf O O O Hf O Hf O O O O Hf O Hf O O Ra O O O O O Ra Ra Ra Ra O Ra Ra Ra O", "tags": "0110111100111100010000100000110111010111101111010000110011100111100010102121122122212112121111111122221112222122121112211221221112222211211222111111111111111111", "positions_angstrom": [[9.99, 1.163, 5.353], [7.346, 1.326, 10.804], [3.074, 1.1, 11.674], [6.334, 0.602, 7.143], [10.277, 8.4, 9.351], [8.538, 2.492, 14.912], [6.999, 2.452, 14.374], [9.727, 0.388, 9.826], [8.33, 4.993, 7.845], [7.31, 4.896, 9.109], [0.108, 1.676, 9.24], [4.493, 8.882, 9.8], [4.89, 7.738, 10.911], [6.326, 0.984, 14.642], [10.016, 8.405, 7.733], [2.273, 7.023, 6.963], [2.165, 5.665, 6.065], [6.12, 6.698, 11.12], [5.89, 4.426, 8.429], [10.462, 2.546, 6.142], [2.137, 4.033, 8.134], [7.879, 7.685, 5.919], [4.478, 4.178, 11.363], [8.198, 4.75, 6.228], [9.816, 9.944, 7.232], [5.176, 10.099, 6.591], [4.969, 8.501, 6.813], [7.59, 0.715, 6.124], [6.942, 2.812, 11.211], [6.949, 6.324, 9.803], [8.616, 7.689, 7.357], [5.444, 5.407, 11.897], [0.267, 3.998, 11.229], [10.21, 9.494, 10.543], [2.608, 6.528, 8.488], [7.72, 3.914, 10.32], [9.007, 10.452, 5.907], [1.32, 3.03, 12.043], [3.551, 4.824, 10.254], [6.739, 0.047, 10.082], [5.375, 2.975, 10.82], [3.49, 7.952, 6.368], [7.915, 8.699, 12.247], [1.061, 9.952, 11.348], [7.337, 9.271, 10.845], [3.717, 3.597, 12.674], [8.546, 9.016, 5.156], [9.809, 4.656, 12.272], [6.987, 0.029, 8.508], [0.841, 7.789, 7.012], [8.214, 6.169, 5.386], [1.482, 3.083, 5.781], [9.496, 8.81, 11.864], [2.62, 2.339, 12.671], [6.249, 7.796, 6.075], [5.566, 3.624, 7.03], [2.288, 5.148, 9.292], [7.186, 7.208, 12.254], [1.662, 1.181, 9.444], [2.477, 4.132, 6.549], [10.492, 2.224, 7.724], [7.142, 2.968, 12.792], [5.156, 10.308, 10.22], [2.963, 9.382, 9.87], [7.707, 9.231, 13.723], [5.664, 2.043, 7.343], [4.088, 3.887, 6.402], [4.992, 8.235, 8.401], [2.288, 0.2, 10.569], [6.736, 4.058, 5.982], [1.029, 5.13, 10.293], [9.41, 3.754, 5.798], [3.786, 0.456, 22.83], [9.09, 0.205, 20.655], [2.373, 5.713, 23.315], [3.133, 6.877, 20.052], [10.211, 8.925, 20.967], [8.994, 2.214, 24.795], [8.996, 9.21, 24.796], [6.068, 7.232, 19.189], [1.258, 0.464, 23.03], [6.509, 3.965, 23.03], [0.936, 9.214, 24.842], [6.48, 9.526, 15.452], [10.29, 0.463, 24.422], [10.289, 2.005, 20.822], [5.203, 2.338, 20.471], [2.374, 9.213, 23.316], [8.293, 9.988, 16.655], [8.995, 5.715, 24.797], [5.132, 9.436, 20.052], [9.594, 3.882, 20.867], [6.637, 7.896, 16.734], [7.645, 0.318, 19.33], [0.058, 6.078, 20.549], [5.641, 10.308, 17.225], [4.84, 7.431, 20.828], [10.045, 9.142, 17.267], [9.037, 7.458, 22.838], [3.744, 9.211, 24.788], [9.038, 0.459, 22.839], [0.936, 2.214, 24.843], [1.345, 7.884, 20.43], [1.048, 3.239, 18.601], [6.218, 5.989, 17.484], [6.51, 0.466, 23.03], [3.785, 3.96, 22.832], [1.257, 3.963, 23.027], [5.038, 7.463, 24.417], [3.098, 0.776, 18.866], [7.626, 9.214, 23.323], [2.372, 2.214, 23.315], [7.69, 9.054, 21.228], [6.184, 2.214, 24.844], [4.418, 5.911, 16.667], [10.205, 7.613, 16.048], [2.556, 9.295, 21.194], [5.037, 0.462, 24.416], [10.29, 3.963, 24.421], [1.266, 1.519, 19.435], [2.47, 1.967, 21.1], [1.259, 7.462, 23.029], [6.511, 7.465, 23.032], [6.529, 3.974, 20.506], [5.038, 3.963, 24.416], [6.184, 5.713, 24.844], [1.024, 8.089, 18.537], [6.781, 9.171, 18.537], [7.852, 2.525, 21.242], [7.624, 2.214, 23.322], [3.743, 2.211, 24.786], [3.744, 5.714, 24.787], [0.937, 5.712, 24.842], [10.29, 7.462, 24.421], [4.707, 8.793, 14.922], [8.781, 7.419, 20.691], [3.787, 7.459, 22.831], [8.507, 4.083, 19.313], [8.661, 8.058, 18.778], [9.035, 3.962, 22.839], [7.625, 5.714, 23.324], [6.184, 9.216, 24.843], [4.117, 0.674, 20.651], [2.374, 1.827, 14.152], [7.91, 5.604, 21.237], [8.532, 5.565, 14.181], [5.269, 5.506, 21.093], [6.017, 3.49, 15.131], [10.329, 0.188, 18.988], [10.169, 2.907, 10.172], [0.934, 10.276, 16.404], [4.098, 2.02, 16.074], [10.375, 0.632, 14.226], [3.318, 4.278, 19.651], [7.913, 2.255, 17.534], [5.871, 4.271, 18.637], [3.19, 8.953, 17.241], [10.282, 5.645, 17.626], [4.022, 6.473, 14.316], [7.878, 5.265, 16.717]]}, "structure_after_r2SCAN": {"cell_angstrom": [10.5, 10.5, 30.0], "elements": "O O O Si O O Si O O Si Si Si O O Si Si O Si O Si O Si Si Si O O Si O Si O O O Si Si O O Si O O Si O O Si O O O O O O O O O O Si O Si Si O O Si O O O O O O O O Si O O O O Hf Hf O O O O O O O O Hf Hf O O Hf O O O Hf O O O O Hf Hf O O O O Hf O Hf O O O Hf O Hf Hf O O O O O Hf Hf Hf O O O Hf Hf O O Hf O Hf O O O Hf O Hf O O O O Hf O Hf O O Ra O O O O O Ra Ra Ra Ra O Ra Ra Ra O", "tags": "0110111100111100010000100000110111010111101111010000110011100111100010102121122122212112121111111122221112222122121112211221221112222211211222111111111111111111", "positions_angstrom": [[9.99, 1.163, 5.353], [7.378, 1.33, 10.799], [3.072, 1.191, 11.637], [6.334, 0.602, 7.143], [10.309, 8.416, 9.332], [8.724, 2.977, 14.92], [7.207, 2.775, 14.388], [9.748, 0.395, 9.815], [8.33, 4.993, 7.845], [7.31, 4.896, 9.109], [0.134, 1.686, 9.246], [4.52, 8.89, 9.817], [4.956, 7.756, 10.908], [6.699, 1.257, 14.811], [10.016, 8.405, 7.733], [2.273, 7.023, 6.963], [2.165, 5.665, 6.065], [6.183, 6.717, 11.144], [5.89, 4.426, 8.429], [10.462, 2.546, 6.142], [2.137, 4.033, 8.134], [7.879, 7.685, 5.919], [4.52, 4.207, 11.346], [8.198, 4.75, 6.228], [9.816, 9.944, 7.232], [5.176, 10.099, 6.591], [4.969, 8.501, 6.813], [7.59, 0.715, 6.124], [7.002, 2.825, 11.22], [7.001, 6.328, 9.816], [8.616, 7.689, 7.357], [5.498, 5.421, 11.871], [0.268, 4.033, 11.232], [10.248, 9.503, 10.538], [2.608, 6.528, 8.488], [7.756, 3.87, 10.245], [9.007, 10.452, 5.907], [1.211, 3.021, 12.13], [3.688, 4.817, 10.138], [6.762, 0.058, 10.092], [5.424, 2.977, 10.873], [3.49, 7.952, 6.368], [7.964, 8.737, 12.255], [1.081, 9.99, 11.347], [7.362, 9.281, 10.847], [3.647, 3.698, 12.6], [8.546, 9.016, 5.156], [9.779, 4.82, 12.139], [6.987, 0.029, 8.508], [0.841, 7.789, 7.012], [8.214, 6.169, 5.386], [1.482, 3.083, 5.781], [9.534, 8.77, 11.816], [2.599, 2.411, 12.665], [6.249, 7.796, 6.075], [5.566, 3.624, 7.03], [2.357, 5.137, 9.296], [7.216, 7.247, 12.308], [1.682, 1.172, 9.408], [2.477, 4.132, 6.549], [10.492, 2.224, 7.724], [7.307, 3.014, 12.757], [5.178, 10.326, 10.213], [2.992, 9.398, 9.899], [7.863, 9.338, 13.71], [5.664, 2.043, 7.343], [4.088, 3.887, 6.402], [4.992, 8.235, 8.401], [2.313, 0.233, 10.576], [6.736, 4.058, 5.982], [1.154, 5.111, 10.341], [9.41, 3.754, 5.798], [4.18, 0.53, 22.864], [9.468, 0.312, 20.692], [2.768, 5.787, 23.349], [3.449, 6.924, 20.186], [10.517, 9.016, 20.98], [9.388, 2.288, 24.828], [9.39, 9.284, 24.83], [6.75, 7.337, 19.572], [1.652, 0.537, 23.064], [6.904, 4.038, 23.064], [1.33, 9.288, 24.876], [6.866, 9.771, 15.6], [10.684, 0.536, 24.456], [10.666, 2.006, 21.058], [5.57, 2.396, 20.563], [2.768, 9.287, 23.349], [8.834, 10.209, 16.409], [9.389, 5.788, 24.831], [5.386, 9.495, 20.026], [10.01, 3.936, 20.816], [6.875, 8.18, 17.026], [8.059, 0.487, 19.332], [0.318, 6.254, 20.526], [6.106, 10.618, 17.35], [5.166, 7.469, 20.945], [10.441, 9.234, 17.24], [9.432, 7.531, 22.871], [4.138, 9.285, 24.822], [9.432, 0.532, 22.873], [1.33, 2.288, 24.877], [1.636, 7.97, 20.425], [1.099, 3.58, 19.21], [6.582, 6.208, 17.767], [6.904, 0.539, 23.063], [4.179, 4.034, 22.866], [1.651, 4.037, 23.061], [5.432, 7.537, 24.45], [3.409, 1.071, 18.902], [8.02, 9.288, 23.356], [2.766, 2.288, 23.348], [8.012, 9.207, 21.254], [6.578, 2.287, 24.877], [4.736, 6.193, 17.069], [10.433, 7.674, 16.043], [2.883, 9.385, 21.226], [5.431, 0.536, 24.449], [10.684, 4.036, 24.455], [1.57, 1.704, 19.617], [2.851, 2.056, 21.206], [1.653, 7.536, 23.063], [6.905, 7.538, 23.065], [6.912, 4.039, 20.594], [5.432, 4.037, 24.45], [6.578, 5.786, 24.878], [1.389, 8.164, 18.525], [7.089, 9.359, 18.762], [8.234, 2.577, 21.288], [8.018, 2.288, 23.355], [4.137, 2.285, 24.819], [4.139, 5.788, 24.82], [1.332, 5.786, 24.875], [10.684, 7.536, 24.455], [5.148, 8.995, 15.039], [9.022, 7.51, 20.676], [4.181, 7.533, 22.864], [8.803, 4.119, 19.35], [9.045, 8.261, 18.798], [9.429, 4.035, 22.873], [8.019, 5.788, 23.357], [6.578, 9.289, 24.877], [4.43, 0.799, 20.668], [2.459, 1.896, 14.148], [8.271, 5.642, 21.292], [9.024, 5.896, 14.299], [5.586, 5.573, 21.152], [6.073, 3.779, 14.964], [10.736, 0.359, 19.035], [10.215, 2.94, 10.144], [1.351, 10.278, 16.363], [4.299, 1.875, 15.959], [10.397, 0.694, 14.311], [3.73, 4.386, 19.573], [7.95, 2.388, 17.494], [6.246, 4.399, 18.746], [3.653, 8.983, 17.357], [10.507, 5.743, 17.738], [4.871, 6.381, 14.541], [8.03, 5.509, 16.715]]}, "run_times": ["melt and quench of 2 cells with the learned potential PET-MAD, 64 runs (160 atoms): 1,939 to 7,159 s each on 4 vCPUs (AMD EPYC, Intel Xeon).", "r²SCAN relaxation, 127 runs (160 atoms): 325 to 2,593 s each on 16 vCPUs (AMD EPYC, Intel Xeon).", "HSE06 single point, 4 runs (160 atoms): 514 to 801 s each on 16 vCPUs (AMD EPYC, Intel Xeon)."]}